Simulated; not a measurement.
{"formula": "BaSnI4", "space_group": "C2/m", "property": "Bader charges", "method": {"name": "r²SCAN+rVV10, with Bader's analysis of the density", "program": "our DFT code", "known_error": "In our tests on over 100 crystals, our DFT code's and VASP's mean charges of an element differed by 0.01 e in the median, and by about 0.3 e at most, in perchlorates, where our DFT code's match a calculation with all the electrons."}, "notes": ["Sites are numbered by element in the order of the structure's list, and are given only where an element's atoms differ by 0.05 e or more.", "A Bader charge is not an oxidation state: in a salt it's usually smaller, and in an alloy it also counts how the atoms share the space.", "Our own script averages the atoms' charges, and gives any maximum of the density on a bond between two like atoms of a non-metal or metalloid to those atoms.", "The values leave out spin–orbit coupling.", "The remaining notes are on the crystal's structure and ground state.", "The gap of a halide in r²SCAN+rVV10 is typically 25 to 35% too narrow, by our tests.", "With spin–orbit coupling a gap in r²SCAN+rVV10 is usually too narrow, so it needn't be nearer the real one than the gap without."], "values": {"mean_charges_e": {"Ba": 1.49, "Sn": 0.98, "I": -0.62}, "charges_of_unlike_sites_e": {"I1": -0.58, "I2": -0.65}, "mean_basin_volumes_Å3": {"Ba": 29.4, "Sn": 25.9, "I": 54.1}}, "structure": {"cell": {"a": 16.257, "b": 4.757, "c": 8.39, "beta": 121.74}, "sites": [["Ba", "2a", 0, 0, 0], ["Sn", "2d", 0, 0.5, 0.5], ["I", "4i", 0.1299, 0, 0.4839], ["I", "4i", 0.3675, 0, 0.0565]], "relaxed_in": "r²SCAN+rVV10", "starting_structure": "a calculated one from the Alexandria database"}, "ground_state": {"method": "r²SCAN+rVV10", "program": "our DFT code", "energy_above_hull_meV_per_atom": 66, "magnetic_order": "none"}, "run_times": {"this_property": ["Our DFT code, r²SCAN+rVV10 single point with Bader charges (6 atoms, 135 k-points): 44 s on 4 vCPUs (Intel Xeon)."]}}